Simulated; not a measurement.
{"formula": "MnS", "space_group": "F-43m", "property": "a calculation that gave no result", "of": {"calculation": "magnetocrystalline anisotropy", "settings": {"functional": "r2SCAN", "self-consistent": false}}, "method": {"name": "magnetocrystalline anisotropy, for the crystal as relaxed in r²SCAN", "program": "dft"}, "notes": ["The remaining notes are on the crystal's structure and ground state.", "r²SCAN can choose the wrong magnetic order, or give one to a crystal that really has none."], "caution": "The crystal's structure or ground state is in some doubt; see the notes after the results.", "structure": {"cell": {"a": 5.541}, "sites": [["Mn", "4a", 0, 0, 0], ["S", "4c", 0.25, 0.25, 0.25]], "relaxed_in": "r²SCAN", "starting_structure": "a measured one from the Crystallography Open Database"}, "ground_state": {"method": "r²SCAN", "program": "dft", "energy_above_hull_meV_per_atom": 0, "magnetic_order": "antiferromagnetic"}, "notes_on_the_results": {"notes": ["The anisotropy is not settled, since the spins' response to spin–orbit coupling comes out unstable. An unstable response may be the method's fault, or the calculated collinear order may be no minimum.", "The remaining notes are on the crystal's structure and ground state.", "In its magnetic order, a distortion strains the crystal by up to 0.5%, which is averaged out in the structure that is given.", "Without a U, the gap in r²SCAN of a compound with moments on an open d shell can be several times too narrow."]}, "run_times": {"this_calculation": ["r²SCAN single point with force-theorem magnetic anisotropy, stopped by an error, 3 runs (8 atoms, 75 k-points, spin-polarised): 15 to 26 s each on 16 vCPUs (AMD EPYC), summing to 57 s."]}}